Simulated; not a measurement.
{"formula": "Fe3Sn", "space_group": "P6_3/mmc", "property": "dilute substitutional solute", "of": {"solute": "Mn"}, "method": {"name": "r²SCAN supercell, relaxed in a fixed cell and corrected for its strain", "program": "dft", "known_error": "In pure non-magnetic metals, plain r²SCAN missed 22 measured heats of solution by 0.13 eV on average and up to 0.5, 32 changes of volume by 0.6 Å³ and up to 3.8, with transition metals' the worst, and 18 bindings with a vacancy by 0.07 eV and up to 0.2, and all three heats at saturation were 0.3 to 0.7 eV too high; no compound was checked; no magnet was checked in this functional."}, "notes": ["One atom of Mn took the place of one of Fe or Sn in a ferromagnetic supercell of 48 atoms that repeats every 9.5 Å, and the atoms were relaxed in the fixed cell. Each of two unlike sites was calculated.", "The values leave out spin–orbit coupling.", "The remaining notes are on the crystal's structure and ground state.", "r²SCAN puts the magnetic metals Cr, Fe and Co too low in energy beside many of their compounds, so one that has been made can seem unstable, most of all where that element is among its competing phases. r²SCAN puts grey tin, the reference for Sn, about 0.1 eV per atom too far below white tin, the metal (against the real difference in Mehl et al., arXiv:2010.07168). So a metal's formation energy can be about 0.1 eV too high for each Sn atom, as our fit to measured intermetallics also finds, with a wide scatter. That changes its energy above the hull only where elemental Sn is a competing phase.", "r²SCAN can give a metal moments that are too large, or that the real one lacks, and can choose the wrong order."], "values": {"replaces": "Fe", "heat_of_solution_from_its_element_eV": -0.07, "chemical_potential_of_the_replaced_atom_for_that_heat_from_its_element_eV": 0.0, "heat_of_solution_at_saturation_eV": 0.03, "change_of_volume_Å3_per_solute_atom": 1.5, "solute_moment_μB": 3.4}, "structure": {"cell": {"a": 5.484, "c": 4.351}, "sites": [["Fe", "6h", 0.8493, 0.6986, 0.25], ["Sn", "2c", "1/3", "2/3", 0.25]], "relaxed_in": "r²SCAN", "starting_structure": "a measured one from the Crystallography Open Database"}, "ground_state": {"method": "r²SCAN", "program": "dft", "energy_above_hull_meV_per_atom": 64, "magnetic_order": "ferromagnetic"}, "notes_on_the_results": {"notes": ["Its heat of solution on Fe is −0.07 eV, counted from antiferromagnetic δ-Mn (space group Im-3m, lower in r²SCAN than its usual form), so dissolving it gives off heat. By these energies the host lies above a mixture of other phases, and so can't grow in equilibrium. The conditions that those would set stand in for its growth, with a chemical potential, counted from the element at 0 K, of 0.00 eV for Fe. The heat would be 0.41 eV on Sn. At saturation the heat on Fe is 0.03 eV, with chemical potentials, counted from the elements at 0 K, of −0.10 eV for Mn and 0.00 eV for Fe, in equilibrium with elemental Fe, elemental Sn and solid Mn₃Sn₂ from the Materials Project. With little or no cost even then, it may dissolve far beyond the dilute limit, or form a compound that isn't listed. The host lies 64 meV per atom above its competing phases of other formulas, and is taken as level with them for the chemical potentials, which is a convention: setting them by the host and some of those phases could move a heat by many times that much.", "With the Mn on Fe, relaxing moves the nearest atoms: 6 Fe by under 0.01 Å on average; 4 Sn by 0.02 Å outwards on average. The Mn ends 0.17 Å off the site, and as nearest neighbours has 8 Fe at 2.62 to 2.89 Å and 4 Sn at 2.71 to 2.74 Å. By the cell's stress and the host's bulk modulus, each atom of Mn would swell the crystal by 1.5 Å³, or 11% of a mean atom's volume. The Mn has a moment of 3.39 μB, along the host's. It changes the crystal's net moment by +0.40 μB.", "On Sn the Mn would change the volume by −6.0 Å³, has a moment of 4.18 μB against the host's, and has 12 Fe at 2.69 to 2.74 Å.", "No site between the atoms was calculated. Each cell was relaxed again after the Mn had been pushed 0.3 Å off its place, so that no symmetry could hold it. That gained no more than 0.02 eV. A lower form may still have been missed. Zero-point motion and the entropy of vibrations are left out."]}, "run_times": {"this_property": ["Choice of a supercell: 3 s on 16 vCPUs (Intel Xeon).", "r²SCAN single point (8 atoms, 1,296 k-points, spin-polarised): 47 s on 4 vCPUs (AMD EPYC).", "r²SCAN single point, 2 runs (8 atoms, 1,296 k-points, spin-polarised): 48 to 52 s each on 4 vCPUs (AMD EPYC).", "r²SCAN single point, 6 runs (48 atoms, spin-polarised): from 37 s (25 k-points) to 5.7 min (6×6×6 k-mesh) on 16 vCPUs (AMD EPYC), summing to 12 min.", "r²SCAN relaxation in a fixed cell, 7 runs (48 atoms, 25 k-points, spin-polarised): from 51 s (4 steps) to 2.4 min (5 steps) on 16 vCPUs (AMD EPYC), summing to 12 min.", "Together these used 6.7 vCPU-hours.", "Its runs, timed or not, include those on the perfect crystal, but not any shared ones behind its elements' energies and its competing phases."]}}